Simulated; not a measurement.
{"formula": "TiTe5", "space_group": "Cm", "property": "one free layer's structure and bands, and the energy to peel it off the crystal", "method": {"name": "r²SCAN+rVV10, with HSE06 for the gap that is marked so", "program": "dft", "known_error": "In our tests its exfoliation energies lay within the wide scatter of measurements for three crystals and 35% under the one measurement for a fourth, the gaps of 11 monolayers were on average a fifth narrower than tunnelling spectra give on a substrate (which itself narrows them), and the ionisation energies of three dichalcogenides were within 0.15 eV of the usual values on a substrate, so that with the narrow gaps their affinities came out 0.4 to 0.6 eV too large, while wide-gap BN's ionisation energy was 1.5 eV too small. Those tests were all without HSE06."}, "notes": ["Here k is in the reciprocal vectors of the layer's cell.", "The layer is polar, so its ionisation energies and affinities are for its lower face and then its upper one, by the heights in its structure.", "The layer's other figures leave out spin–orbit coupling.", "The shortest contact between the crystal's layers is Te–Te.", "The layer was relaxed with about 14 Å of vacuum between its images, keeping its symmetry, and wasn't tested for distortions or unstable vibrations. Its cell is converged to about 0.3% by its stress, with any steps made between relaxations in fixed cells.", "The space group and the ground state are the bulk crystal's, as are the sizes of the errors in the later notes, though their warnings about the method hold for the layer too.", "The remaining notes are on the crystal's structure and ground state.", "With spin–orbit coupling a gap in r²SCAN+rVV10 is usually too narrow, so it needn't be nearer the real one than the gap without."], "caution": "Some of these results are doubtful; see the notes after them.", "structure": {"free_layer": {"layer_group_in_its_standard_setting": "cm11", "cell": {"a": 3.878, "b": 7.192, "gamma": 105.64}, "columns": ["element", "x", "y", "height_Å"], "atoms": [["Ti", 0.0002, 0.0003, 0.216], ["Te", 0.5157, 0.0314, -1.929], ["Te", 0.8428, 0.6855, -1.618], ["Te", 0.2119, 0.4238, -0.359], ["Te", 0.3864, 0.7728, 1.579], ["Te", 0.589, 0.178, 1.929]], "relaxed_in": "r²SCAN+rVV10"}, "bulk_crystal": {"cell": {"a": 13.755, "b": 3.887, "c": 8.716, "beta": 127.55}, "sites": [["Ti", "2a", 0, 0, 0], ["Te", "2a", 0.0513, 0, 0.729], ["Te", "2a", 0.3631, 0, 0.6899], ["Te", "2a", 0.5093, 0, 0.2519], ["Te", "2a", 0.6895, 0, 0.1889], ["Te", "2a", 0.7535, 0, 0.9081]], "relaxed_in": "r²SCAN+rVV10", "starting_structure": "a calculated one from the Alexandria database"}}, "values": {"exfoliation_energy_meV_per_Å2": 19.3, "exfoliation_energy_meV_per_atom": 86, "layer_band_gap_eV": 0.31, "layer_gap_is_direct": false, "layer_least_direct_gap_eV": 0.5, "layer_valence_top_at": "a point near k = (0.09, −0.05)", "layer_conduction_bottom_at": "k = (0, 0.5)", "layer_band_gap_hse06_eV": 0.59, "layer_band_gap_with_spin_orbit_eV": 0.15, "layer_ionisation_energy_eV": [4.71, 4.75], "layer_electron_affinity_eV": [4.4, 4.44], "layer_step_in_vacuum_level_eV": 0.04, "layer_magnetic_order": "none", "layer_thickness_between_outermost_nuclei_Å": 3.86, "layer_strain_when_freed_percent": {"least": -0.2, "greatest": 0.7}, "layer_spacing_in_the_crystal_Å": 6.91, "shortest_contact_between_layers_Å": 3.98}, "ground_state": {"method": "r²SCAN+rVV10", "program": "dft", "energy_above_hull_meV_per_atom": 42, "magnetic_order": "none"}, "notes_on_the_results": {"notes": ["Where the edges lie is less sure than the gap, since other valleys may come close.", "In HSE06, by the DFT code, at the same positions and without spin–orbit coupling or a dipole correction, the layer's gap is 0.59 eV, indirect by 0.19 eV. The crystal's gap in HSE06 is 0.42 eV.", "In the DFT code's r²SCAN+rVV10, with no dipole correction, the layer's gap is 0.15 eV with spin–orbit coupling and 0.31 eV without. The gaps alone don't show whether it has inverted the bands.", "The remaining notes are on the crystal's structure and ground state.", "Another structure of this formula, one built by analogy with a form of HfTe₅, in space group Cmcm, lies 37 meV per atom below the crystal.", "In r²SCAN+rVV10, a gap as narrow as this crystal's is often half the real one, or less."]}, "run_times": {"this_property": ["r²SCAN+rVV10 single point, 3 runs (6 atoms, 384 k-points): 17 to 29 s each on 16 vCPUs (AMD EPYC), summing to 63 s.", "r²SCAN+rVV10 single point, 3 runs (6 atoms, cell with vacuum): from 16 s (40 k-points) to 26 s (64 k-points) on 4 vCPUs (AMD EPYC), summing to 67 s.", "r²SCAN+rVV10 relaxation in a fixed cell, 4 runs (6 atoms, 64 k-points, cell with vacuum): from 12 s (6 steps) to 19 s (7 steps) on 16 vCPUs (AMD EPYC), summing to 61 s.", "r²SCAN+rVV10 single point with band energies, 4 runs (6 atoms): from 13 s (64 k-points, bands at 38 k-points, cell with vacuum) to 25 s (54 k-points, bands at 105 k-points) on 16 vCPUs (AMD EPYC), summing to 76 s.", "r²SCAN+rVV10 single point with band energies, 2 runs (6 atoms, bands at 15 k-points): 28 s (64 k-points, cell with vacuum) and 33 s (54 k-points) on 4 vCPUs (AMD EPYC).", "HSE06 single point with band energies (6 atoms, 40 k-points, bands at 9 k-points, cell with vacuum): 43 s on 32 vCPUs (AMD EPYC).", "HSE06 single point with band energies, 4 runs (6 atoms, 81 k-points): from 40 s (bands at 5 k-points) to 54 s (bands at 8 k-points) on 16 vCPUs (AMD EPYC), summing to 3.0 min.", "HSE06 single point (6 atoms, 40 k-points, cell with vacuum): 2.6 min on 32 vCPUs (AMD EPYC).", "HSE06 single point (6 atoms, 81 k-points): 74 s on 16 vCPUs (AMD EPYC).", "r²SCAN+rVV10+SOC single point with band energies, 2 runs (6 atoms, 40 k-points, cell with vacuum): 19 s (bands at 13 k-points) and 24 s (with a search for the band edges over many further k-points) on 16 vCPUs (AMD EPYC).", "Together these used 4.1 vCPU-hours."]}}